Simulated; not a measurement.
{"formula": "WPt12Ga3", "space_group": "P4/mmm", "property": "relaxed structure and formation energy", "method": {"name": "r²SCAN", "program": "our DFT code", "known_error": "On alloys and other crystals with few anions or none in our tests, it missed measured formation enthalpies by 0.05 eV per atom and volumes by 1.5% on average. Its competing phases and elements may have used any of our builds. Put on one zero, their energies agreed within 0.13 meV per atom in nine of ten, but about one magnetic run in fifty ended in another state."}, "notes": ["A learned potential took the relaxation's first steps, and DFT finished it. No distortion of lower symmetry was looked for, except any that an order of spins or orbitals brings, so the crystal may be unstable against one.", "The values with spin–orbit coupling rest on a further run, with no atom moved and the spins started along c. All the others leave it out. In our tests on six compounds, our DFT code and VASP differed by 0.01 eV per atom on average in the coupling's effect on the formation energy.", "The hull is built from a list of measured and predicted phases of these elements, in the same method. Most of those were relaxed by a learned potential and then loosely by DFT, which in a few left the potential's cell as it was.", "In our tests the cohesive energies of 22 transition metals missed by 0.4 eV per atom on average, and a compound carries its elements' errors in proportion.", "The states at the Fermi level are averaged over about 0.1 eV.", "A label such as Pt1 counts that element's sites, in the structure's order.", "The formation energy is relative to bcc W, fcc Pt and α-Ga.", "Our list of phases has no other structure of this formula, so none was compared."], "caution": "Some of these results are doubtful; see the notes after them.", "values": {"formation_energy_eV_per_atom": -0.42, "energy_above_hull_meV_per_atom": 16, "cohesive_energy_eV_per_atom": 5.71, "band_gap_eV": 0.0, "states_at_fermi_level_per_eV_per_atom": 0.5, "unenhanced_sommerfeld_coefficient_mJ_per_K2_per_mol_of_atoms": 1.17, "density_g_per_cm3": 18.83, "volume_Å3_per_atom": 15.07, "magnetic_order": "ferromagnetic", "kind_of_order_is_decided_in_this_method": false, "net_moment_μB_per_formula_unit": 0.18, "formation_energy_with_spin_orbit_eV_per_atom": -0.392, "band_gap_with_spin_orbit_eV": 0.0, "states_at_fermi_level_with_spin_orbit_per_eV_per_atom": 0.47, "dimensions_of_bonding": 3, "is_polar": false, "nearest_neighbours_Å": {"Pt–Ga": 2.67, "Pt–Pt": 2.74, "W–Pt": 2.74}, "neighbours": {"W": "12 Pt (8 at 2.74 and 4 at 2.77 Å) [cuboctahedron]", "Pt1": "8 Pt at 2.74 Å and 4 W at 2.77 Å [cuboctahedron]", "Pt2": "8 Pt at 2.76 Å and 4 Ga at 2.77 Å [cuboctahedron]", "Pt3": "4 Ga at 2.78 Å and 8 Pt (4 at 2.79 and 4 at 2.80 Å) [cuboctahedron]", "Pt4": "2 W at 2.74 Å, 8 Pt (2 at 2.74, 4 at 2.77 and 2 at 2.79 Å) and 2 Ga at 2.92 Å [cuboctahedron]", "Pt5": "4 Ga (2 at 2.67 and 2 at 2.76 Å) and 8 Pt (2 at 2.76, 4 at 2.77 and 2 at 2.80 Å) [cuboctahedron]", "Ga1 and Ga2": "12 Pt at 2.67 to 2.92 Å [cuboctahedron]"}, "shortest_distances_of_other_pairs_Å": {"Ga–Ga": 3.76, "W–W": 3.92}, "lowest_mixture_of_other_formulas": [{"formula": "Pt3Ga", "space_group": "P4/mbm", "share_of_atoms": 0.75, "formation_energy_eV_per_atom": -0.48, "structure_is_from": "the Materials Project"}, {"formula": "WPt4", "space_group": "I4/m", "share_of_atoms": 0.156, "formation_energy_eV_per_atom": -0.276, "structure_is_by_analogy": true}, {"formula": "WPt2", "space_group": "Immm", "share_of_atoms": 0.094, "formation_energy_eV_per_atom": -0.348, "structure_is_from": "the Materials Project"}], "energy_above_that_mixture_meV_per_atom": 16}, "structure": {"cell": {"a": 3.922, "c": 15.677}, "sites": [["W", "1a", 0, 0, 0], ["Pt", "1c", 0.5, 0.5, 0], ["Pt", "1d", 0.5, 0.5, 0.5], ["Pt", "2h", 0.5, 0.5, 0.2481], ["Pt", "4i", 0, 0.5, 0.1219], ["Pt", "4i", 0, 0.5, 0.3757], ["Ga", "1b", 0, 0, 0.5], ["Ga", "2g", 0, 0, 0.26]], "relaxed_in": "r²SCAN", "before_relaxation": {"source": "a calculated one from the Alexandria database", "space_group": "P4/mmm", "cell": {"a": 3.955, "c": 15.827}, "sites": [["W", "1a", 0, 0, 0], ["Pt", "1c", 0.5, 0.5, 0], ["Pt", "1d", 0.5, 0.5, 0.5], ["Pt", "2h", 0.5, 0.5, 0.2479], ["Pt", "4i", 0, 0.5, 0.1216], ["Pt", "4i", 0, 0.5, 0.3756], ["Ga", "1b", 0, 0, 0.5], ["Ga", "2g", 0, 0, 0.2594]]}}, "notes_on_the_results": {"notes": ["The magnetic order is undecided, since the lowest states are too close to rank with confidence. DFT often gives a metal weak moments that the real one lacks, so this one's may not be real."]}, "run_times": {"relaxation_and_ground_state": ["The learned potential PET-MAD, first guess at the structure, which DFT may not use (16 atoms): 10 s on 4 vCPUs (Intel Xeon).", "Our DFT code, r²SCAN single point, 4 runs (16 atoms): from 13 s (243 k-points, light settings) to 41 s (200 k-points, spin-polarised, light settings) on 4 vCPUs (Intel Xeon), summing to 1.7 min.", "Our DFT code, r²SCAN single point, 11 runs (spin-polarised): from 21 s (16 atoms, 243 k-points, light settings) to 4.0 min (32 atoms, 128 k-points, light settings) on 16 vCPUs (Intel Xeon), summing to 16 min.", "Our DFT code, r²SCAN relaxation (16 atoms, 196 k-points, spin-polarised, 5 steps): 34 s on 16 vCPUs (Intel Xeon).", "Our DFT code, r²SCAN single point with band energies (16 atoms, 1,152 k-points, bands at 111 k-points, spin-polarised): 80 s on 16 vCPUs (Intel Xeon).", "Our DFT code, r²SCAN single point with density of states (16 atoms, 98 k-points, 784-point k-mesh for the density of states, spin-polarised): 41 s on 16 vCPUs (Intel Xeon).", "Our DFT code, r²SCAN+SOC single point with density of states (16 atoms, 98 k-points, 784-point k-mesh for the density of states): 2.3 min on 16 vCPUs (Intel Xeon).", "Together these used 5.6 vCPU-hours."]}}